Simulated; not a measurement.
{"formula": "AuBe5", "space_group": "F-43m", "property": "plasma frequency and Fermi velocity", "method": {"name": "r²SCAN", "program": "The DFT code and BoltzTraP2 26.3.1", "known_error": "In our tests on 28 metals, its plasma frequencies missed the measured ones by 13% in the median and were mostly too high, most of all in the magnets Fe and FeSn, at 1.7 and 2.6 times the measured."}, "notes": ["BoltzTraP2 interpolated the bands from 120 irreducible k-points. The sums over the Fermi surface are at 300 K, without spin–orbit coupling. The plasma frequency is Drude's, unscreened. All electrons are taken to have one mean free path λ, which isn't calculated. Correlations that make electrons heavier are left out."], "structure": {"cell": {"a": 6.099}, "sites": [["Au", "4a", 0, 0, 0], ["Be", "4c", 0.25, 0.25, 0.25], ["Be", "16e", 0.6247, 0.6247, 0.6247]], "relaxed_in": "r²SCAN", "starting_structure": "a measured one from the Crystallography Open Database"}, "values": {"plasma_frequency_eV": 5.8, "rms_fermi_velocity_1e5_m_per_s": 8.92, "resistivity_times_mean_free_path_1e-16_ohm_m2": 13.3}, "ground_state": {"method": "r²SCAN", "program": "dft", "energy_above_hull_meV_per_atom": 0, "magnetic_order": "none"}, "run_times": {"this_property": ["r²SCAN single point with band energies, 3 runs (6 atoms, 9×9×9 k-mesh): from 5 s (bands at 56 k-points) to 7 s (bands at 320 k-points) on 4 vCPUs (AMD EPYC), summing to 18 s.", "BoltzTraP2, band interpolation and Boltzmann transport, 2 runs (6 atoms, 1 band): 5 s (56 irreducible k-points) and 5 s (120 irreducible k-points) on 4 vCPUs (AMD EPYC).", "Together these used 1.9 vCPU-minutes."]}}